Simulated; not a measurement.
{"formula": "Zr2Au4Al3", "space_group": "Cmce", "property": "Bader charges", "method": {"name": "r²SCAN, with Bader's analysis of the density", "program": "our DFT code", "known_error": "In our tests on over 100 crystals, our DFT code's and VASP's mean charges of an element differed by 0.01 e in the median, and by about 0.3 e at most, in perchlorates, where our DFT code's match a calculation with all the electrons."}, "notes": ["Sites are numbered by element in the order of the structure's list, and are given only where an element's atoms differ by 0.05 e or more.", "A Bader charge is not an oxidation state: in a salt it's usually smaller, and in an alloy it also counts how the atoms share the space.", "Our own script averages the atoms' charges, and gives any maximum of the density on a bond between two like atoms of a non-metal or metalloid to those atoms.", "Electrons between the atoms, as in an electride, count as an atom's unless the density has a maximum there.", "The values leave out spin–orbit coupling."], "caution": "The crystal's structure or ground state is in some doubt; see the notes after the results.", "structure": {"cell": {"a": 5.695, "b": 15.099, "c": 7.465}, "sites": [["Zr", "8f", 0, 0.1006, 0.3951], ["Au", "8e", 0.25, 0.4371, 0.25], ["Au", "8f", 0, 0.1758, 0.0217], ["Al", "4a", 0, 0, 0], ["Al", "8e", 0.25, 0.263, 0.25]], "relaxed_in": "r²SCAN", "starting_structure": "a calculated one from the Alexandria database"}, "values": {"mean_charges_e": {"Zr": 1.6, "Au": -2.12, "Al": 1.77}, "charges_of_unlike_sites_e": {"Au1": -1.81, "Au2": -2.44, "Al1": 1.94, "Al2": 1.68}, "mean_basin_volumes_Å3": {"Zr": 15.5, "Au": 26.9, "Al": 7.3}}, "ground_state": {"method": "r²SCAN", "program": "our DFT code", "energy_above_hull_meV_per_atom": 38, "magnetic_order": "ferromagnetic", "kind_of_order_is_decided_in_this_method": false}, "notes_on_the_results": {"notes": ["The remaining notes are on the crystal's structure and ground state.", "The magnetic order is undecided, since the lowest states are too close to rank with confidence. DFT often gives a metal weak moments that the real one lacks, so this one's may not be real."]}, "run_times": {"this_property": ["Our DFT code, r²SCAN single point with Bader charges (18 atoms, 320 k-points, spin-polarised): 2.4 min on 16 vCPUs (Intel Xeon)."]}}